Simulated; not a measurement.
{"formula": "AlN", "space_group": "F-43m", "property": "barrier to an ion's migration", "of": {"ion": "Al", "charge": 3, "mechanism": "interstitial", "path": "the easiest"}, "method": {"name": "r²SCAN in a supercell, on paths from nudged elastic bands in the learned potential PET-MAD", "program": "The DFT code, with UPET 0.3.1 and ASE 3.30 for the paths", "known_error": "For insulators' own interstitials we have compared only four barriers with measurements, and plain r²SCAN was 0.2 to 0.4 eV too low for F in three fluorites, and 0.06 for Ag in AgBr; the highest of those barriers is about 1.0 eV."}, "notes": ["The barrier is the least energy, above the lowest form of one isolated interstitial, at which the hops that were found join into an endless path. The energy to make the interstitial, its binding to other defects, and zero-point motion are left out.", "The supercell has 54 atoms and repeats every 9.3 Å, with the crystal's lattice held. The interstitial is made by adding Al³⁺, against a uniform background charge, so no polaron goes with it. A real interstitial may take a lower charge than that.", "The potential's own figures and the hops' lengths come from structures that the learned potential PET-MAD relaxed and DFT didn't. The potential was trained on r²SCAN, and has no notion of charge.", "Within one search, any second potential only recalculates the energies, with no atom moved, and its figures aren't given here.", "Fixed settings of the search for hops, unless a run says otherwise: BFGS relaxes the defect's forms to 0.015 eV/Å or for 150 steps, whichever comes first. Each hop is first relaxed halfway along, in up to 5 of the roomiest ways past the atoms in between. Only hops that may bear on a barrier, and a few more, get a band, by one of those ways. Another way gets one only if its middle lies below that band's top, so a lower way can be missed. A band starts with 5 to 9 images between its ends, and has springs of 1 eV/Å² and the improved tangent. FIRE moves it to 0.3 eV/Å or for 25 steps, and then, with its top image climbing and looser limits for the others, to 0.04 eV/Å or for 80 steps. A band that passes a resting place is split there. A top image that hasn't settled is then moved on its own, by BFGS. A hop is given up if its ends relax to other places, if over 0.12 eV/Å is left on its top image, or if an atom jumps over 2.2 Å between images. In a larger cell BFGS relaxes each form and saddle to 0.01 eV/Å or for 110 steps, with a saddle kept from moving along its unstable mode, or along its band if none is found. It counts as lost there if its fastest atom's distance to one of its 4 nearest neighbours changes by over 0.3 Å. Any band still running 120 minutes into the search is stopped, and so is any relaxation at 180 minutes.", "Fixed settings of the denser bands in PET-MAD: up to 12 hops that still have no saddle, and may decide the easiest path or the barrier that was asked for, get such bands from two starts, and keep the lower. Those have 7 to 35 images between their ends, whatever number the run has set, and springs of 5 eV/Å². FIRE moves them whole for up to 250 steps, and only then do their top images climb, by BFGS. They are given up 220 minutes into the search, and in this potential the search's other two limits on time are 180 minutes longer than usual.", "Fixed settings of DFT's correction of a hop: it takes up to 10 quasi-Newton steps, which start from the potential's force constants and move no atom over 0.2 Å. They end once the next is predicted to change the energy by under 0.02 eV, or 0.06 after the last that is allowed, and that change is added. A saddle whose first forces reach 0.15 eV/Å (rms) is also tested by a step off it, if any step is left.", "The remaining notes are on the crystal's structure and ground state.", "The gap in r²SCAN is typically 20 to 30% too narrow, by our tests."], "caution": "Some of these results are doubtful; see the notes after them.", "values": {"barrier_eV": 2.64, "path_crosses_the_crystal": "in all three directions", "hops_calculated_in_DFT": [{"between": "two like interstitial sites", "atoms_move_by_Å": [2.19, 2.18], "saddle_above_the_lowest_form_eV": 2.64}, {"between": "two like interstitial sites", "length_Å": 3.09, "direction": "along ⟨110⟩", "saddle_above_the_lowest_form_eV": 3.31}, {"between": "two like interstitial sites", "atoms_move_by_Å": [3.78, 2.18], "saddle_above_the_lowest_form_eV": 3.4}, {"between": "two like interstitial sites", "atoms_move_by_Å": [2.18, 2.18], "saddle_above_the_lowest_form_eV": 3.49}], "neighbours_of_the_ion_that_moves_farthest": {"at_the_limiting_saddle": "4 N at 1.76 to 1.99 Å and 5 Al at 2.42 to 2.68 Å", "nearest_other_atom_there": "Al at 3.19 Å", "nearest_N_there_had_they_not_moved": "1.66 to 2.22 Å", "nearest_N_when_it_is_on_its_lattice_site": "4 at 1.89 Å"}, "by_the_learned_potential_alone": {"barrier_without_size_correction_eV": null, "energies_along_the_limiting_hop_without_size_correction_eV": [0.0, 1.02, 2.69, 2.9, 2.54, 0.9, 0.0], "limiting_hop_bows_by_Å": 0.0}}, "structure": {"cell": {"a": 4.37}, "sites": [["Al", "4a", 0, 0, 0], ["N", "4c", 0.25, 0.25, 0.25]], "relaxed_in": "r²SCAN", "starting_structure": "a calculated one from the Materials Cloud three-dimensional crystals database, as copied in the data set Massive Atomic Diversity"}, "ground_state": {"method": "r²SCAN", "program": "dft", "energy_above_hull_meV_per_atom": 24, "magnetic_order": "none"}, "notes_on_the_results": {"notes": ["As the potential relaxes it in this supercell, without DFT, the interstitial is at (0.00, 0.00, 0.50), with 4 N at 1.82 Å and 6 Al at 2.41 Å.", "The barrier isn't corrected for the strain between the defect and its periodic copies, which is often worth 0.1 eV. The potential's correction, from a cell of 324 atoms (16.1 Å), wasn't applied, since its energies shift there against each other by up to 0.86 eV, which is more than strain would explain, so the cell's size may matter more than usual. With the larger cell's energies, the potential's own barrier would go from 2.90 to 2.04 eV. No elastic band was run there, and its forms and saddles were only relaxed again, so one of them may have turned into another. By a sum over point charges, the charge's interaction with its copies makes the barrier too high by about 2.2 eV divided by the static permittivity, which wasn't calculated.", "On the potential's interstitial and saddle, r²SCAN found forces of 0.16 eV/Å (rms). Relaxing them in r²SCAN moved atoms by up to 0.09 Å. That took 1 step for the interstitial and 1 step for the saddle.", "The potential's own barrier has no value, since the top of a hop that may decide the barrier changes from 2.90 to 2.04 eV between supercells of 54 and 324 atoms. Taken as they stand, its energies give 2.90 eV in this supercell.", "The search follows a limited number of forms and hops, and can miss a lower path. Of 5 candidate hops, all were followed to a saddle, and 1 of those proved to be several hops in a row.", "The remaining notes are on the crystal's structure and ground state.", "The crystal lies 24 meV per atom above another structure of this formula, a measured one (COD 9008860) in space group P6_3mc."]}, "run_times": {"this_property": ["The learned potential PET-MAD, relaxations and nudged elastic bands for an interstitial's hops, then single points of the smaller cell in PET-OMat (55 atoms, at least 5 paths, minima and saddles relaxed again with 325 atoms): 18 min on 16 vCPUs (AMD EPYC).", "The learned potential PET-MAD, finite-difference Hessian to precondition DFT's steps, 5 runs (55 atoms): 34 to 56 s each on 4 vCPUs (AMD EPYC), summing to 3.8 min.", "r²SCAN single point, 2 runs (55 atoms, 1 k-point, charged cell): 10 to 11 s each on 4 vCPUs (AMD EPYC).", "r²SCAN single point, 13 runs (55 atoms, 1 k-point, charged cell): 8 to 11 s each on 4 vCPUs (AMD EPYC), summing to 2.0 min.", "Together these used 5.2 vCPU-hours."]}}